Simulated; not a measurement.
{"formula": "La3Rh4Sb4", "space_group": "Immm", "property": "orbital make-up of the electronic states", "method": {"name": "r²SCAN, with Löwdin's projections of the states", "program": "our DFT code", "known_error": "In our tests on 61 crystals, our DFT code and VASP agreed within 0.05 eV on a centre and 1 point on a share nine times in ten, but another choice of orbitals often changes a share by 10 to 60% of itself, and typically moves a centre by 0.1 eV, or by 0.3 for an early metal's d and 0.7 for a metal's p."}, "notes": ["Our DFT code projects the states on free atoms' orbitals, made orthogonal by Löwdin's method, and our own script averages over energy, so counts and shares are approximate.", "A shell's centre is the mean energy of the middle 80% of its filled states, over all its element's atoms, and its marks are the means around their 10% and 90% points. Its count includes its share of the bonds, so a formally empty shell has one too.", "Energies are from the Fermi level, and states are counted down to −12 eV, or −17 for La 5d, Sb 5s and Sb 5p. A shell may have gaps between its marks, so its centre is a mean and needn't be a level. Weight in a distant band can pull a mark far out, and the centre too.", "Densities of states are of both spins, and are converged to about 5%, except beside narrow peaks and in dips. Those at the Fermi level are averaged over about 0.1 eV, so beside a steep edge they take in its tail.", "The rest of the states lies in shells that aren't named, such as most elements' outer s, or in no orbital, as between the atoms. Most metals' empty p shells aren't projected on, so their neighbours' counts and shares take in part of that weight.", "The d shell of La is wide enough to take in part of the neighbours' states, so its weight in the filled states and at the Fermi level can be too high.", "The f shell of La is empty in the free atom, so its count is mixed in from other states, and its weight in the filled states and at the Fermi level depends much on the projection.", "These states are calculated without spin–orbit coupling, which would split Sb 5p."], "structure": {"cell": {"a": 4.284, "b": 4.474, "c": 27.021}, "sites": [["La", "2a", 0, 0, 0], ["La", "4j", 0.5, 0, 0.3526], ["Rh", "4i", 0, 0, 0.2505], ["Rh", "4j", 0.5, 0, 0.0997], ["Sb", "4i", 0, 0, 0.446], ["Sb", "4j", 0.5, 0, 0.1951]], "relaxed_in": "r²SCAN", "starting_structure": "a calculated one from the Open Quantum Materials Database"}, "values": {"filled_shells": {"La 5d": {"electrons_per_atom": 2.1, "centre_eV": -2.46, "lower_mark_eV": null, "upper_mark_eV": -0.4}, "La 4f": {"electrons_per_atom": 0.2, "centre_eV": -1.69, "lower_mark_eV": -4.5, "upper_mark_eV": -0.3}, "Rh 4d": {"electrons_per_atom": 8.5, "centre_eV": -2.44, "lower_mark_eV": -4.4, "upper_mark_eV": -1.1}, "Sb 5s": {"electrons_per_atom": 1.5, "centre_eV": -10.06, "lower_mark_eV": -10.8, "upper_mark_eV": -6.5}, "Sb 5p": {"electrons_per_atom": 3.4, "centre_eV": -3.5, "lower_mark_eV": -5.1, "upper_mark_eV": -0.8}}, "states_at_the_fermi_level_per_eV_per_atom": 0.45, "mean_states_per_eV_per_atom_in_ranges_from_the_fermi_level": {"−1.5 to 0 eV": 0.73, "−0.3 to 0 eV": 0.51, "0 to 0.3 eV": 0.62, "0 to 1.5 eV": 0.55}, "shares_at_the_fermi_level_percent": {"Rh 4d": 38, "La 5d": 30, "Sb 5p": 19, "La 4f": 4, "Sb 5s": 1, "the rest": 8}, "states_at_the_fermi_level_per_eV_per_atom_of_its_element": {"La 5d": 0.49, "La 4f": 0.062, "Rh 4d": 0.47, "Sb 5s": 0.014, "Sb 5p": 0.24}}, "ground_state": {"method": "r²SCAN", "program": "our DFT code", "energy_above_hull_meV_per_atom": 13, "magnetic_order": "none"}, "notes_on_the_results": {"notes": ["Part of La 5d lies far down, among the s bands, which pull its lower mark down to −7.3 eV, so that isn't given as a value.", "Within 1.5 eV of the Fermi level the density of states, per eV and atom and averaged over about 0.1 eV, is highest (1.05) at the lower end of that range. Within 1.5 eV of the Fermi level it is lowest (0.44) at −0.05 eV."]}, "run_times": {"this_property": ["Our DFT code, r²SCAN single point with density of states (11 atoms, 9×9×9 k-mesh, 16×16×16 k-mesh for the density of states): 98 s on 16 vCPUs (AMD EPYC)."]}}